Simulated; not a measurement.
{"formula": "Ir2Cd3H12", "space_group": "P1", "property": "orbital make-up of the electronic states", "method": {"name": "r²SCAN, with Löwdin's projections of the states", "program": "our DFT code", "known_error": "In our tests on 61 crystals, our DFT code and VASP agreed within 0.05 eV on a centre and 1 point on a share nine times in ten, but another choice of orbitals often changes a share by 10 to 60% of itself, and typically moves a centre by 0.1 eV, or by 0.3 for an early metal's d and 0.7 for a metal's p."}, "notes": ["Our DFT code projects the states on free atoms' orbitals, made orthogonal by Löwdin's method, and our own script averages over energy, so counts and shares are approximate.", "A shell's centre is the mean energy of the middle 80% of its filled states, over all its element's atoms, and its marks are the means around their 10% and 90% points. Its count includes its share of the bonds, so a formally empty shell has one too.", "In our tests against measurement (in arXiv:1505.05245 and arXiv:2007.11150), r²SCAN put the d states of Zn and Cd 1.6 to 3.2 eV too high.", "Energies are from the valence-band top, and states are counted down to −12 eV, or −17 for Cd 4d. A shell may have gaps between its marks, so its centre is a mean and needn't be a level. Weight in a distant band can pull a mark far out, and the centre too.", "The shares of the highest filled and the lowest empty state are means over any states that are degenerate with them. Those within 0.3 eV can differ, since a flatter band nearby can outweigh that state.", "These states are calculated without spin–orbit coupling, which would split Ir 5d.", "The remaining notes are on the crystal's structure and ground state.", "The gap in r²SCAN is typically 20 to 30% too narrow, by our tests."], "caution": "Some of these results are doubtful; see the notes after them.", "structure": {"cell": {"a": 4.71, "b": 4.955, "c": 8.784, "alpha": 75.89, "beta": 88.63, "gamma": 60.55}, "sites": [["Ir", "1a", 0, 0, 0], ["Ir", "1a", 0.4747, 0.1172, 0.4865], ["Cd", "1a", 0.1528, 0.7753, 0.473], ["Cd", "1a", 0.3509, 0.3168, 0.1384], ["Cd", "1a", 0.5223, -0.0289, 0.8229], ["H", "1a", 0.0359, 0.2727, 0.8598], ["H", "1a", -0.013, 0.1935, 0.1326], ["H", "1a", 0.1352, 0.227, 0.3766], ["H", "1a", 0.1967, 0.3259, 0.594], ["H", "1a", 0.3937, 0.7603, 0.0652], ["H", "1a", 0.5137, 0.4083, 0.3671], ["H", "1a", 0.5273, 0.7763, 0.6124], ["H", "1a", 0.6145, 0.2887, 0.9332], ["H", "1a", 0.693, 0.8774, 0.3754], ["H", "1a", 0.7706, 0.0929, 0.5956], ["H", "1a", 0.8911, 0.787, 0.1381], ["H", "1a", 1.0322, 0.7889, 0.8725]], "relaxed_in": "r²SCAN", "starting_structure": "a guess, made by putting other elements into another crystal's structure, and relaxing or resizing it with learned potentials"}, "values": {"filled_shells": {"Ir 5d": {"electrons_per_atom": 8.1, "centre_eV": -2.5, "lower_mark_eV": -5.5, "upper_mark_eV": -0.9}, "Cd 4d": {"electrons_per_atom": 10.0, "centre_eV": -7.71, "lower_mark_eV": -8.2, "upper_mark_eV": -6.7}, "H 1s": {"electrons_per_atom": 1.3, "centre_eV": -3.7, "lower_mark_eV": -7.6, "upper_mark_eV": -1.0}}, "shares_within_0.3_eV_of_the_valence_band_top_percent": {"H 1s": 71, "Ir 5d": 17, "Cd 4d": 5, "the rest": 7}, "shares_within_0.3_eV_of_the_conduction_band_bottom_percent": {"H 1s": 31, "Ir 5d": 27, "the rest": 42}, "shares_of_the_highest_filled_state_percent": {"H 1s": 79, "Ir 5d": 10, "Cd 4d": 5, "the rest": 6}, "shares_of_the_lowest_empty_state_percent": {"H 1s": 34, "Ir 5d": 31, "the rest": 34}}, "ground_state": {"method": "r²SCAN", "program": "our DFT code", "energy_above_hull_meV_per_atom": 0, "magnetic_order": "none"}, "notes_on_the_results": {"notes": ["The rest of the states lies in shells that aren't named, such as most elements' outer s, or in no orbital, as between the atoms. At the conduction-band bottom it is so large that the named shells are a poor description. Most metals' empty p shells aren't projected on, so their neighbours' counts and shares take in part of that weight."]}, "run_times": {"this_property": ["Our DFT code, r²SCAN single point with density of states (17 atoms, 108 k-points, 1,274-point k-mesh for the density of states): 93 s on 16 vCPUs (Intel Xeon)."]}}